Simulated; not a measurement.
{"formula": "Cu2AlSeS2", "space_group": "Cc", "property": "electric field gradients and quadrupole couplings", "method": {"name": "r²SCAN", "program": "dft", "known_error": "In our tests on 74 crystals, 83 quadrupole couplings of various elements lay typically 10% from the measured ones, and within 25% four times in five, though small ones can be far off."}, "notes": ["The gradients are for atoms at rest. Vzz is the tensor's principal value of largest size. A coupling is the size of eQVzz/h, for the isotope's tabulated quadrupole moment Q (Stone, IAEA, INDC(NDS)-0833, 2021). A site's number counts its element's sites in the structure's order."], "caution": "Some of these results are doubtful; see the notes after them.", "structure": {"cell": {"a": 6.574, "b": 11.322, "c": 6.531, "beta": 109.45}, "sites": [["Cu", "4a", 0, 0.0823, 0], ["Cu", "4a", 0.0384, 0.2405, 0.504], ["Al", "4a", 0.0403, 0.4087, 0.025], ["Se", "4a", 0.3984, 0.0852, 0.1345], ["S", "4a", 0.4035, 0.2519, 0.6369], ["S", "4a", 0.4025, 0.4157, 0.1349]], "relaxed_in": "r²SCAN", "starting_structure": "a calculated one from the Open Quantum Materials Database"}, "values": {"sites": {"Cu1": {"Vzz_1e21_V_per_m2": -0.72, "asymmetry": 0.87, "Vzz_axis": "at 76° to its shortest bond (to S)", "isotope": "63Cu", "quadrupole_coupling_size_MHz": 3.84, "highest_NQR_line_MHz": 2.15}, "Cu2": {"Vzz_1e21_V_per_m2": -0.81, "asymmetry": 0.76, "Vzz_axis": "at 25° to its shortest bond (to S)", "isotope": "63Cu", "quadrupole_coupling_size_MHz": 4.33, "highest_NQR_line_MHz": 2.36}, "Al": {"Vzz_1e21_V_per_m2": -1.19, "asymmetry": 0.82, "isotope": "27Al", "quadrupole_coupling_size_MHz": 4.21, "highest_NQR_line_MHz": 1.15}, "Se": {"Vzz_1e21_V_per_m2": -7.38, "asymmetry": 0.69}, "S1": {"Vzz_1e21_V_per_m2": 1.46, "asymmetry": 0.83, "isotope": "33S", "quadrupole_coupling_size_MHz": 2.45, "highest_NQR_line_MHz": 1.36}, "S2": {"Vzz_1e21_V_per_m2": -1.43, "asymmetry": 0.84, "isotope": "33S", "quadrupole_coupling_size_MHz": 2.4, "highest_NQR_line_MHz": 1.33}}}, "ground_state": {"method": "r²SCAN", "program": "dft", "energy_above_hull_meV_per_atom": 34, "magnetic_order": "none"}, "notes_on_the_results": {"notes": ["At Cu1, a coarser mesh of k-points changes the gradient by 10%.", "At Cu2, a coarser mesh of k-points changes the gradient by 13%.", "By Löwdin's projections, Cu1's d orbitals hold 9.68 electrons, and dxy + dx²−y² − (dxz + dyz)/2 − dz² is −0.07, with z along the axis of Vzz; Cu2's d orbitals hold 9.68 electrons, and dxy + dx²−y² − (dxz + dyz)/2 − dz² is +0.02, with z along the axis of Vzz. These counts move charge from anions to cations, so they compare only between sites with like neighbours, and to about 0.03 electron. A positive imbalance makes Vzz more positive, but uneven p orbitals, which aren't counted, often outweigh it.", "At Al, Se, S1 and S2, a coarser mesh of k-points may change the gradient by up to a quarter, or by 0.04 × 10²¹ V/m² where it is small.", "Where the asymmetry is near 1, Vzz's sign and axis say little."]}, "run_times": {"this_property": ["r²SCAN single point with electric field gradients, 2 runs (12 atoms): 25 s (448 k-points) and 49 s (864 k-points) on 16 vCPUs (AMD EPYC).", "r²SCAN single point (12 atoms, 448 k-points): 32 s on 16 vCPUs (AMD EPYC).", "Together these used 28 vCPU-minutes."]}}